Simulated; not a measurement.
{"formula": "Mg6PdZn5", "space_group": "P2/m", "property": "optical response and colour of a metal", "method": {"name": "r²SCAN", "program": "dft", "known_error": "In our tests on 21 metals, its reflectance near 633 nm missed the measured one by 4 percentage points in the median, but by 19 to 28 in copper, TiN and AuAl₂, and in an earlier test by 38 in VN."}, "notes": ["The spectrum is that of independent particles, without local fields or spin–orbit coupling. The free electrons' damping isn't calculated, but taken as 0.1 eV. The transitions between bands are smeared by 0.1 eV, and their lifetimes, which would smooth peaks and dips, are left out.", "A reflectance is a flat surface's at normal incidence, and the colour is that of its mirror reflection in daylight. They and ε are means over polarisations. The film is free-standing and has that mean ε, and the sunlight is AM1.5G. The sphere is far smaller than the wavelength, and a value for a range is a mean over photon energy.", "The lowest plasmon is taken as the first energy at which ε₁ rises through zero with an ε₂ under 2, or under 5 if that zero is sharp. The strongest peak of energy loss can lie far higher. Over 8 eV ε₁ often grazes zero, so the plasmon can be many eV wide, and another zero could have counted. Its energy hasn't been tested against measurement."], "structure": {"cell": {"a": 4.665, "b": 6.307, "c": 7.329, "beta": 109.16}, "sites": [["Mg", "2i", 0, 0.2458, 0], ["Mg", "4o", 0.3757, 0.2459, 0.6728], ["Pd", "1d", 0.5, 0, 0], ["Zn", "1e", 0.5, 0.5, 0], ["Zn", "2m", 0.1153, 0, 0.3334], ["Zn", "2n", 0.1236, 0.5, 0.3417]], "relaxed_in": "r²SCAN", "starting_structure": "a calculated one from the Alexandria database"}, "values": {"unscreened_plasma_energy_of_free_electrons_eV": 6.79, "least_unscreened_plasma_energy_over_polarisations_eV": 6.11, "polarisation_of_plasmon_and_onset": "in the direction in which the crystal conducts best", "lowest_plasmon_eV": 12.02, "interband_onset_eV": null, "reflectance_percent": {"450 nm": 81, "550 nm": 84, "633 nm": 85, "650 nm": 85}, "permittivity_at_633_nm": {"ε1": -30, "ε2": 16}, "interband_ε2": {"0.5 eV": 133, "0.75 eV": 80, "1 eV": 55, "1.25 eV": 50, "1.5 eV": 33, "2 eV": 14, "3 eV": 5.6, "5 eV": 2.3}, "plasmonic_quality_−ε1/ε2_at_633_nm": 1.9, "colour_CIELAB": {"L*": 93, "a*": 1, "b*": 2, "C*": 2}, "sunlight_absorbed_by_an_opaque_piece_percent": 16, "daylight_through_a_10_nm_film_percent": 21, "width_of_hyperbolic_range_eV": 0.0, "absorption_of_a_small_sphere_in_water_um2_per_um3": {"400 to 700 nm": 8.4, "700 to 1350 nm": 1.6}, "mean_interband_ε2_from_800_to_2500_nm": 65}, "ground_state": {"method": "r²SCAN", "program": "dft", "energy_above_hull_meV_per_atom": 52, "magnetic_order": "none"}, "notes_on_the_results": {"notes": ["The free electrons' plasma energy is 6.79 eV (7.2 along b, 7.0 at 28° from a and 6.1 at 47° from c). The plasmon is given for light polarised in the direction in which the crystal conducts best. With the transitions between bands, the lowest plasmon lies at 12.02 eV, where that polarisation's ε₁ rises through zero and ε₂, with the free electrons' part, is 0.57.", "For light polarised in the direction in which the crystal conducts best, the ε₂ of the transitions between bands is already over 1 at 0.3 eV, the lowest energy that is looked at, so no onset is given. A clear window, in which it stays under 1 just above the plasmon, is looked for only where the plasmon lies under 5 eV.", "At 633 nm, depending on the polarisation, the reflectance runs from 83 to 87%, a contrast of 3 points by the unrounded values.", "The absorption of a small sphere of it in water has no strong, clear peak between 0.5 and 5 eV, but rises to 168 μm² per μm³ by 5 eV. The sphere's plasmon needs ε₁ near −3.5 and a small ε₂."]}, "run_times": {"this_property": ["r²SCAN single point with independent-particle optics (12 atoms, 320 k-points, 160-point k-mesh for the optics, 137 bands, k·p interpolation between the k-points): 51 s on 16 vCPUs (AMD EPYC)."]}}